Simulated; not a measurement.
{"formula": "Mg2(OH)3Cl", "space_group": "Pnma", "property": "band gap", "method": {"name": "HSE06, without phonons or spin–orbit coupling, but for the values that name the coupling", "program": "dft"}, "notes": ["Coordinates of k are in the reciprocal axes of the conventional cell."], "values": {"band_gap_eV": 6.84, "gap_type": "direct", "valence_top_at": "Γ", "conduction_bottom_at": "Γ", "least_direct_gap_eV": 6.84, "band_gap_with_spin_orbit_eV": 6.84}, "structure": {"cell": {"a": 6.229, "b": 6.881, "c": 9.184}, "sites": [["Mg", "4a", 0, 0, 0], ["Mg", "4c", 0.2027, 0.25, 0.2433], ["O", "4c", 0.1793, 0.25, 0.0182], ["O", "8d", 0.0498, 0.5561, 0.7833], ["H", "4c", 0.3161, 0.25, 0.9694], ["H", "8d", 0.066, 0.0553, 0.7208], ["Cl", "4c", 0.1864, 0.25, 0.5361]], "relaxed_in": "r²SCAN", "starting_structure": "a guess, made by putting other elements into another crystal's structure, and relaxing or resizing it with learned potentials"}, "ground_state": {"method": "r²SCAN", "program": "dft", "energy_above_hull_meV_per_atom": 0, "band_gap_eV": 5.8, "magnetic_order": "none"}, "notes_on_the_results": {"notes": ["The valence bands are as high at a point near k = (0, 0.21, 0), to within 0.01 eV.", "Spin–orbit coupling doesn't change the gap in r²SCAN on this structure, and so is taken not to change HSE06's."], "on_the_method": {"known_error": "In our tests on 19 crystals other than halides to which it gave over 6 eV, HSE06 missed the measured gap, mostly an edge of absorption, by 0.65 eV on average, and was usually too narrow."}}, "run_times": {"this_property": ["HSE06 single point with band energies (36 atoms, 18 k-points, bands at 7 k-points): 26 s on 16 vCPUs (Intel Xeon).", "r²SCAN+SOC single point with band energies (36 atoms, 24 k-points, with a search for the band edges over many further k-points): 24 s on 16 vCPUs (Intel Xeon).", "Together these used 13 vCPU-minutes.", "Of these, the runs added for a study of the band edges with spin–orbit coupling (methods run: r²SCAN+SOC) used 6.4 vCPU-minutes.", "A calculation may also rest on runs that weren't added for it."]}}